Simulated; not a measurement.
{"formula": "Y8C3Se4S", "space_group": "R-3m", "property": "optical response and colour of a metal", "method": {"name": "r²SCAN", "program": "dft", "known_error": "In our tests on 21 metals, its reflectance near 633 nm missed the measured one by 4 percentage points in the median, but by 19 to 28 in copper, TiN and AuAl₂, and in an earlier test by 38 in VN."}, "notes": ["The spectrum is that of independent particles, without local fields or spin–orbit coupling. The free electrons' damping isn't calculated, but taken as 0.1 eV. The transitions between bands are smeared by 0.1 eV, and their lifetimes, which would smooth peaks and dips, are left out.", "A reflectance is a flat surface's at normal incidence, and the colour is that of its mirror reflection in daylight. They and ε are means over polarisations. The film is free-standing and has that mean ε, and the sunlight is AM1.5G. The sphere is far smaller than the wavelength, and a value for a range is a mean over photon energy. The dip is the lowest clear local minimum from 390 to 750 nm, and its place is only rough.", "The lowest plasmon is taken as the first energy at which ε₁ rises through zero with an ε₂ under 2, or under 5 if that zero is sharp. The strongest peak of energy loss can lie far higher."], "structure": {"cell": {"a": 7.654, "c": 19.651}, "sites": [["Y", "6c", 0, 0, 0.2354], ["Y", "18h", 0.1567, 0.8433, 0.0967], ["C", "9d", 0.5, 0, 0.5], ["Se", "3a", 0, 0, 0], ["Se", "9e", 0.5, 0, 0], ["S", "3b", 0, 0, 0.5]], "relaxed_in": "r²SCAN", "starting_structure": "a calculated one from the Alexandria database"}, "values": {"unscreened_plasma_energy_of_free_electrons_eV": 3.35, "least_unscreened_plasma_energy_over_polarisations_eV": 3.09, "polarisation_of_plasmon_and_onset": "across c", "lowest_plasmon_eV": 1.24, "interband_onset_eV": null, "width_of_clear_window_above_plasmon_eV": 0.0, "reflectance_percent": {"450 nm": 26, "550 nm": 30, "633 nm": 30, "650 nm": 29}, "permittivity_at_633_nm": {"ε1": 8.2, "ε2": 6.0}, "dip_in_reflectance": {"wavelength_nm": 420, "reflectance_percent": 21}, "interband_ε2": {"0.5 eV": 9.4, "0.75 eV": 2.9, "1 eV": 1.4, "1.25 eV": 1.0, "1.5 eV": 0.98, "2 eV": 6.1, "3 eV": 3.8, "5 eV": 7.1}, "colour_CIELAB": {"L*": 61, "a*": -3, "b*": 6, "C*": 7}, "sunlight_absorbed_by_an_opaque_piece_percent": 66, "daylight_through_a_10_nm_film_percent": 51, "width_of_hyperbolic_range_eV": 0.06, "absorption_of_a_small_sphere_in_water_um2_per_um3": {"400 to 700 nm": 13, "700 to 1350 nm": 11}, "mean_interband_ε2_from_800_to_2500_nm": 2.7}, "ground_state": {"method": "r²SCAN", "program": "dft", "energy_above_hull_meV_per_atom": 3, "magnetic_order": "none"}, "notes_on_the_results": {"notes": ["The free electrons' plasma energy is 3.35 eV (3.5 across c and 3.1 along c). The plasmon is given for light polarised across c, where the crystal conducts best. With the transitions between bands, the lowest plasmon lies at 1.24 eV, where that polarisation's ε₁ rises through zero and ε₂, with the free electrons' part, is 1.6. By axis, the lowest plasmons are: 1.24 eV across c and 1.01 eV along c.", "Up to 8 eV, the mean ε₂ of the transitions between bands has local peaks of 6.9 at 2.4 eV and 8.7 at 5.8 eV. For light polarised across c, the ε₂ of the transitions between bands is already over 1 at 0.3 eV, the lowest energy that is looked at, so no onset is given. But it falls under 1 higher up. Counting only energies below 5 eV, it stays there longest from 1.25 eV, and that stretch ends at 1.47 eV. It is over 1 at the plasmon, so no clear window, in which it would stay under 1, opens there.", "Between 0.5 and 5 eV, a small sphere of it in water absorbs with its most prominent peak at 1.10 eV, where its cross-section for each volume is 33 μm² per μm³ and ε is −3.0 + 2.4i for the polarisation that absorbs most. The sphere's plasmon needs ε₁ near −3.5 and a small ε₂.", "From 1.07 eV to 1.13 eV the crystal is hyperbolic: ε₁ is negative for one polarisation and positive for another, and in both larger in size than ε₂. The loss matters least at 1.09 eV, where ε is −3.3 + 2.4i across c and 1.6 + 1.1i along c. Its lower end is set by the positive ε₁, and just beyond it ε is 1.0 + 1.1i along c. Its upper end is set by the negative ε₁, and just beyond it ε is −2.1 + 2.1i across c."]}, "run_times": {"this_property": ["r²SCAN single point with independent-particle optics (16 atoms, 6×6×6 k-mesh, 222 bands, k·p interpolation between the k-points): 3.0 min on 4 vCPUs (AMD EPYC)."]}}